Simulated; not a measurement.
{"formula": "C8H16Cl3N4S2Sb", "space_group": "P-1", "property": "spin–orbit splittings at the band edges", "method": {"name": "r²SCAN with spin–orbit coupling", "program": "dft", "known_error": "In our tests on 11 semiconductors with no atom heavier than tellurium, r²SCAN's split-off energies were typically 5% under the measured ones (in Carrier and Wei, arXiv:cond-mat/0403409), while its gaps are usually too narrow, and its spin splittings have had only one test against measurement (Sakano et al., arXiv:1205.3005)."}, "notes": ["The bands, and so the gap, were made self-consistent with spin–orbit coupling, with no atom moved.", "The crystal has an inversion, which with time reversal keeps every level twofold, so no band's spins are split.", "Coordinates of k are in the reciprocal axes of the conventional cell.", "The remaining notes are on the crystal's structure and ground state.", "In a crystal of molecules, the gap in r²SCAN+rVV10 was typically 35 to 45% narrower than by G₀W₀ in our tests."], "structure": {"cell": {"a": 7.4, "b": 10.224, "c": 11.839, "alpha": 72.31, "beta": 84.71, "gamma": 73.73}, "sites": [["N", "2i", 0.04, 0.1881, 0.4709], ["N", "2i", 0.2359, 0.2815, 0.964], ["N", "2i", 0.3457, 0.1915, 0.4885], ["N", "2i", 0.4435, 0.2325, 0.8159], ["H", "2i", 0.0569, 0.5919, 0.6077], ["H", "2i", 0.0665, 0.8571, 0.4929], ["H", "2i", 0.0952, 0.703, 0.6886], ["H", "2i", 0.1411, 0.5001, 0.8786], ["H", "2i", 0.1328, 0.2514, 0.0209], ["H", "2i", 0.1667, 0.4187, 0.2277], ["H", "2i", 0.2375, 0.2294, 0.2613], ["H", "2i", 0.234, 0.4545, 0.0214], ["H", "2i", 0.3015, 0.411, 0.4092], ["H", "2i", 0.3783, 0.6385, 0.2546], ["H", "2i", 0.3822, 0.4422, 0.7058], ["H", "2i", 0.451, 0.5446, 0.8553], ["H", "2i", 0.4657, 0.1491, 0.5379], ["H", "2i", 0.4764, 0.2987, 0.3421], ["H", "2i", 0.4446, 0.6278, 0.0507], ["H", "2i", 0.4872, 0.8387, 0.2285], ["Sb", "2i", 0.0149, 0.0602, 0.8029], ["C", "2i", 0.0051, 0.3111, 0.3659], ["C", "2i", 0.1892, 0.3187, 0.2989], ["C", "2i", 0.2024, 0.1359, 0.526], ["C", "2i", 0.2534, 0.426, 0.9386], ["C", "2i", 0.3249, 0.1947, 0.9017], ["C", "2i", 0.3366, 0.3127, 0.383], ["C", "2i", 0.4453, 0.4338, 0.8836], ["C", "2i", 0.4773, 0.3733, 0.7788], ["S", "2i", 0.2386, 0.9829, 0.6482], ["S", "2i", 0.2922, 0.0241, 0.9373], ["Cl", "2i", 0.0075, 0.3208, 0.7041], ["Cl", "2i", 0.135, 0.778, 0.8939], ["Cl", "2i", 0.2814, 0.9181, 0.3543]], "relaxed_in": "r²SCAN+rVV10", "starting_structure": "a measured one from the Crystallography Open Database"}, "values": {"r²SCAN_gap_without_the_coupling_eV": 3.15, "r²SCAN_gap_with_the_coupling_eV": 3.08, "valence_top_at": "near k = (0.31, 0.6, 0.56)", "conduction_bottom_at": "zone-boundary point k = (0, 0, 0.5)", "valence_spin_splitting_meV": 0, "valence_spin_splitting_coefficient_α_eV_Å": 0, "conduction_spin_splitting_meV": 0, "conduction_spin_splitting_coefficient_α_eV_Å": 0}, "ground_state": {"method": "r²SCAN+rVV10", "program": "dft", "energy_above_hull_meV_per_atom": 176, "magnetic_order": "none"}, "notes_on_the_results": {"notes": ["Without the coupling, the conduction edge at the zone-boundary point k = (0, 0, 0.5) has three levels within 282 meV. With it, the second pair of levels there lies 247 meV higher than the first, and the third 371 meV higher. The closest fit to one threefold level has a split-off energy of 192 meV. That doesn't count as a value, since without the coupling another level lies only 226 meV beyond them, and may be among those pairs.", "Without the coupling, the valence edge isn't a threefold level that lies clear of the other bands, so it gets no split-off energy."]}, "run_times": {"this_property": ["r²SCAN single point, 2 runs (68 atoms): 16 s (60 k-points) and 25 s (12 k-points) on 16 vCPUs.", "r²SCAN single point with band energies, 3 runs (68 atoms, 12 k-points): from 21 s (bands at 66 k-points) to 32 s (bands at 84 k-points) on 16 vCPUs, summing to 77 s.", "r²SCAN+SOC single point with band energies (68 atoms, 12 k-points, with a search for the band edges over many further k-points): 95 s on 16 vCPUs (Intel Xeon).", "Together these used 57 vCPU-minutes."]}}